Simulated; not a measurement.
{"formula": "SrMn3P2", "space_group": "C2/m", "property": "magnetic moments under pressure", "method": {"name": "r²SCAN, from cells of slightly less and more volume with the shape and atoms relaxed, at 0 K", "program": "dft", "known_error": "In our tests of r²SCAN on three strongly magnetic metals, the net moment's fall with pressure was within 12% of the measured one in two of them, but three times too small in YFe₂, and in 29 crystals whose d ln m/d ln V was 1 or more, another meta-GGA found no magnetic order in half, and typically differed by a factor of two in the rest."}, "notes": ["r²SCAN can give V, Cr or Mn moments that are too large, or that the real metal lacks, and may then make it far too soft. In one test, on ten metals in which a third or more of the atoms were of those elements and had at least 1 μB, three bulk moduli were 24 to 43% below the measured ones, and the rest within 18%.", "The remaining notes are on the crystal's structure and ground state.", "r²SCAN can give a metal moments that are too large, or that the real one lacks, and can choose the wrong order.", "r²SCAN's large moments on Mn made several metals' volumes over 5% too large in our tests."], "structure": {"cell": {"a": 15.38, "b": 3.851, "c": 8.391, "beta": 117.41}, "sites": [["Sr", "4i", 0.1367, 0, 0.0765], ["Mn", "4i", 0.0415, 0, 0.394], ["Mn", "4i", 0.3175, 0, 0.5443], ["Mn", "4i", 0.4057, 0, 0.3406], ["P", "4i", 0.2004, 0, 0.6629], ["P", "4i", 0.4821, 0, 0.7846]], "relaxed_in": "r²SCAN", "starting_structure": "a calculated one from the Alexandria database"}, "values": {"log_moment_slope_with_log_volume": 0.64, "hydrostatic_bulk_modulus_GPa": 35.8}, "ground_state": {"method": "r²SCAN", "program": "dft", "energy_above_hull_meV_per_atom": 127, "magnetic_order": "antiferromagnetic"}, "notes_on_the_results": {"notes": ["With 2% less and more volume (steps of 0.02 in ln V), and the shape and atoms relaxed, in the same magnetic order, the pressure changes by +0.74 and −0.69 GPa, which is a bulk modulus of 35.8 GPa. Each 1% of volume changes a by 0.25%, b by 0.13% and c by 0.98%, and the angles too.", "The integral of the spin density's size, which is 1.90 μB per atom, changes by −1.30% when squeezed and by +1.27% when stretched, so d ln m/d ln V is 0.64."]}, "run_times": {"this_property": ["r²SCAN relaxation in a fixed cell, 9 runs (24 atoms, 210 k-points, spin-polarised): from 2.3 min (5 steps) to 6.0 min (4 steps) on 16 vCPUs, summing to 35 min."]}}